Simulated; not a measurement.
{"series": "Loss of vinyl from Sb(vinyl)Z2 as a radical, in the gas", "what_changes": "the ligand Z, which stays", "about": "These values are gathered from the members' own records, and the series may have further members that aren't given here. A pair of members is compared in the methods that have both. The methods disagree on it if two put it in opposite orders, each by more than any stated margin, and it's otherwise too close to tell if one is within that margin. Signs are counted likewise. A percentage is null where the mean size is within the margin. Agreement between methods doesn't show that they're right.", "quantities": [{"quantity": "the reaction's enthalpy at 298 K, in kJ/mol", "methods_and_checks": ["Single points, in Gaussian bases, on PBE0-D3(BJ) structures, with shared vibrational and spin–orbit terms. CCSD(T) is in a triple-zeta basis, with MP2's correction to quadruple zeta. A member may never have been made. The check that follows covers only the members that are marked as within it. On 36 measured main-group bond enthalpies (nearly all to H, halogens or alkyls, and none of them to Ga or In), ωB97M-V is off by a mean of 10 kJ/mol (3.1%), and passes the marks that were set beforehand."], "members": [{"member": "SbH2(vinyl) (Z = H)", "ωB97M-V": 268.4, "PBE0-D3(BJ)": 264.4, "r²SCAN-D4": 247.3, "ωB97M(2)": 276.6, "CCSD(T)": 269.9}, {"member": "SbMe2(vinyl) (Z = Me)", "ωB97M-V": 280.9, "PBE0-D3(BJ)": 274.8, "r²SCAN-D4": 258.7, "ωB97M(2)": 289.4, "CCSD(T)": 282.8}, {"member": "Sb(vinyl)3 (Z = vinyl, vinyl)", "ωB97M-V": 266.1, "PBE0-D3(BJ)": 256.5, "r²SCAN-D4": 236.4, "ωB97M(2)": 274.4, "CCSD(T)": 267.9}, {"member": "Sb(vinyl)Cl2 (Z = Cl)", "ωB97M-V": 274.0, "PBE0-D3(BJ)": 268.7, "r²SCAN-D4": 253.2, "ωB97M(2)": 283.0, "CCSD(T)": 276.9}], "agreement": {"margin": 4.0, "all methods": {"on_each_member's_sign": {"agree": 4, "disagree": 0}, "on_each_pair's_order": {"agree": 5, "disagree": 0, "too_close_to_tell": 1}}, "PBE0-D3(BJ) against ωB97M-V": {"on_each_member's_sign": {"agree": 4, "disagree": 0}, "on_each_pair's_order": {"agree": 5, "disagree": 0, "too_close_to_tell": 1}, "mean_difference": -6.25, "mean_absolute_difference_as_percent_of_the_mean_size": 2.3, "mean_absolute_difference_in_changes_between_members_as_percent_of_their_mean_size": 35.2}, "r²SCAN-D4 against ωB97M-V": {"on_each_member's_sign": {"agree": 4, "disagree": 0}, "on_each_pair's_order": {"agree": 5, "disagree": 0, "too_close_to_tell": 1}, "mean_difference": -23.4, "mean_absolute_difference_as_percent_of_the_mean_size": 8.6, "mean_absolute_difference_in_changes_between_members_as_percent_of_their_mean_size": 55.6}, "ωB97M(2) against ωB97M-V": {"on_each_member's_sign": {"agree": 4, "disagree": 0}, "on_each_pair's_order": {"agree": 5, "disagree": 0, "too_close_to_tell": 1}, "mean_difference": 8.5, "mean_absolute_difference_as_percent_of_the_mean_size": 3.1, "mean_absolute_difference_in_changes_between_members_as_percent_of_their_mean_size": 5.2}, "CCSD(T) against ωB97M-V": {"on_each_member's_sign": {"agree": 4, "disagree": 0}, "on_each_pair's_order": {"agree": 5, "disagree": 0, "too_close_to_tell": 1}, "mean_difference": 2.02, "mean_absolute_difference_as_percent_of_the_mean_size": 0.7, "mean_absolute_difference_in_changes_between_members_as_percent_of_their_mean_size": 8.6}}}, {"quantity": "the length of the bond that breaks, in Å", "methods_and_checks": ["Relaxed in PBE0-D3(BJ), in the DFT code. On 33 measured gas-phase bond lengths, PBE0-D3(BJ) is off by a mean of 0.009 Å (0.5%), and passes the marks that were set beforehand."], "members": [{"member": "SbH2(vinyl) (Z = H)", "PBE0-D3(BJ)": 2.136}, {"member": "SbMe2(vinyl) (Z = Me)", "PBE0-D3(BJ)": 2.135}, {"member": "Sb(vinyl)3 (Z = vinyl, vinyl)", "PBE0-D3(BJ)": 2.14}, {"member": "Sb(vinyl)Cl2 (Z = Cl)", "PBE0-D3(BJ)": 2.118}]}]}